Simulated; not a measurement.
{"material": "amorphous Zn₅₈Sn₂₆In₁₆ oxide", "nominal_atomic_percent": {"In": 6.84, "O": 57.26, "Sn": 11.11, "Zn": 24.79}, "how_its_cells_were_made": "The learned potential PET-MAD-S 1.6 cooled 6 melts of about 100 atoms (starting temperature 3100 to 3800 K) at 67 to 84 K/ps, with its pressure corrected to DFT's, to 45% of their starting temperature, and then to 300 K in a few ps. VASP, in r²SCAN+rVV10 without spin, then relaxed each glass's atoms and volume at 0 K. Springs kept the hot anions from pairing. So fast a quench leaves more disorder than a real glass has, and the composition may really crystallise or unmix.", "cell": "Number 2 of 6. One cell's values scatter about the glass's.", "atoms_in_the_cell": {"In": 8, "O": 59, "Sn": 11, "Zn": 25}, "structure": {"method": "A learned potential's quench, last relaxed in r²SCAN+rVV10 by our DFT code.", "cubic_cell_side_angstrom": 10.893, "positions_angstrom": {"In": [[2.52, 5.67, 10.2], [10.38, 7.59, 5.24], [8.02, 4.97, 1.43], [10.75, 0.01, 10.75], [5.38, 7.34, 10.42], [10.46, 4.4, 4.88], [7.88, 4.63, 9.21], [0.31, 1.22, 5.42]], "O": [[5.07, 9.99, 5.66], [8.89, 6.59, 8.91], [0.37, 2.06, 9.87], [4.01, 6.55, 9.03], [4.31, 7.23, 3.52], [7.69, 2.95, 1.99], [6.6, 5.33, 10.74], [6.8, 5.82, 2.9], [1.32, 4.64, 0.88], [8.61, 8.99, 7.01], [1.88, 10.82, 6.17], [1.41, 8.37, 4.65], [6.41, 10.49, 9.05], [9.31, 6.61, 1.11], [8.38, 3.92, 4.79], [2.41, 2.42, 7.78], [9.0, 6.24, 6.04], [0.35, 8.05, 7.21], [8.97, 8.89, 4.26], [9.33, 0.89, 4.46], [1.29, 7.36, 10.14], [4.12, 6.11, 0.77], [3.52, 7.32, 6.01], [4.56, 1.0, 7.45], [10.12, 6.07, 3.57], [3.33, 0.78, 9.89], [3.73, 1.66, 4.62], [3.57, 3.78, 9.82], [10.01, 0.47, 7.1], [2.5, 1.83, 1.37], [6.49, 1.25, 3.88], [3.31, 9.34, 8.06], [9.73, 9.27, 9.87], [0.07, 3.09, 6.5], [9.13, 3.99, 10.78], [0.87, 4.96, 8.85], [0.95, 0.03, 3.59], [4.83, 3.67, 1.8], [10.12, 1.07, 1.56], [3.33, 9.93, 2.77], [6.04, 2.83, 9.2], [8.68, 0.99, 9.98], [1.67, 10.04, 0.68], [3.21, 4.8, 3.55], [10.41, 9.1, 1.94], [1.02, 10.41, 8.92], [7.23, 0.83, 6.61], [6.71, 5.3, 7.58], [5.45, 0.61, 1.05], [5.63, 3.05, 6.25], [1.75, 7.11, 2.43], [4.22, 9.14, 10.83], [0.9, 2.89, 3.96], [6.99, 8.34, 0.38], [6.03, 7.84, 8.17], [8.46, 2.98, 8.01], [6.31, 6.95, 5.68], [1.22, 5.56, 5.54], [3.65, 4.66, 6.97]], "Sn": [[10.27, 9.63, 8.02], [7.73, 7.2, 7.29], [3.56, 10.87, 0.88], [5.47, 1.12, 5.56], [1.45, 9.12, 2.52], [4.83, 6.32, 7.22], [2.66, 0.38, 8.01], [2.49, 6.62, 4.32], [7.3, 1.28, 8.59], [4.38, 3.02, 7.94], [4.86, 5.62, 2.51]], "Zn": [[2.9, 10.84, 4.43], [9.78, 10.55, 3.05], [0.26, 6.11, 1.73], [2.77, 3.69, 1.81], [8.14, 2.26, 3.8], [5.14, 8.33, 4.83], [10.3, 2.21, 8.16], [1.61, 4.26, 7.19], [0.04, 6.73, 8.78], [2.19, 8.7, 6.59], [8.74, 2.12, 0.61], [2.47, 8.82, 9.85], [8.42, 10.48, 5.67], [9.11, 7.79, 2.64], [5.25, 3.89, 10.78], [5.83, 2.03, 2.27], [7.44, 3.61, 6.45], [2.77, 3.24, 4.61], [7.63, 5.8, 4.64], [6.26, 10.08, 0.01], [0.87, 1.64, 2.41], [0.09, 3.94, 10.36], [5.26, 9.69, 7.73], [2.26, 2.34, 10.21], [8.69, 7.83, 10.57]]}}, "density": {"method": "The volume that VASP's r²SCAN+rVV10 gave after the learned potential's quench.", "known_error": "It was 4% from the measured density (root mean square) in 45 oxide glasses and dense films.", "g_per_cm3": 6.17}, "thermal_conductivity": {"method": "Calculated by the harmonic theory of Allen and Feldman, in r²SCAN+rVV10 without spin, by our plane-wave PAW DFT code. That relaxed the cell's atoms again at its volume, to 0.003 eV/Å, and found its force constants by perturbation theory, at 500 eV and Γ. They were interpolated to 4×4×4 wavevectors, with the long-ranged forces of the Born charges. A mode's diffusivity sums its couplings to the others by the heat flux, and we gave that sum's delta function a Gaussian's standard deviation of 0.96 meV, which is four spacings of the lower half of the modes. The modes have Bose–Einstein statistics, and the structure is frozen at every temperature. Anharmonicity, the long free paths of sound waves, any electrons' heat and a film's interfaces are left out.", "known_error": "It usually reads low, and it failed its check on films. For about 55 bulk oxide glasses at room temperature, it gave a median 0.8 of the measured value, and 0.65 to 1.1 for eight in ten. About a quarter of those were measured as diffusivities, which we multiplied by our own heat capacities. For 19 oxide and nitride films the median was 0.8 too, but that range was 0.5 to 1.6, and it predicted the changes between one laboratory's films no better than assuming none. In–Zn and In–Ga–Zn oxides read 0.45 to 0.75, and no oxide of Hf or Zr could be checked. Other temperatures are nearly unchecked, and the cold values can be much lower still, as Si₃N₄'s was at 100 K.", "at_300_k_w_per_m_k": 0.776, "along_x_y_and_z_at_300_k_w_per_m_k": [0.758, 0.8, 0.771], "by_temperature_w_per_m_k": {"100 K": 0.438, "150 K": 0.573, "200 K": 0.666, "250 K": 0.731, "300 K": 0.776, "400 K": 0.831, "500 K": 0.86, "600 K": 0.877}}, "dielectric_response": {"method": "Perturbation theory in r²SCAN+rVV10 by our DFT code, on a shifted 2×2×2 mesh, with the ions' part from the harmonic modes at Γ. One soft mode can dominate that part in a cell.", "known_error": "These weren't themselves checked against measurements. In 356 oxide cells both constants were a median 2% above those of a method in VASP, whose static constant erred by about 25% against measured oxides. That one was 1.6 to 1.8 times too high for five of nine films with much La or Zr, and only 0.4 to 0.6 of the four highest measured constants, those of Nb₂O₅, SrTa₂O₆, LaLuO₃ and a bismuth borate.", "electronic_dielectric_constant": 4.3, "static_dielectric_constant": 16.9, "mean_born_charges_e": {"In": 3.23, "O": -2.08, "Sn": 3.9, "Zn": 2.15}}, "run_times": ["r²SCAN+rVV10 relaxation, perturbation theory with a field and Allen–Feldman sums in our DFT code (103 atoms): 724 s on 16 vCPUs (AMD EPYC)."]}